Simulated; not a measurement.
{"formula": "Cu2HgSiSeS3", "space_group": "Cm", "property": "lattice thermal conductivity", "of": {"temperature_K": 600}, "method": {"name": "the phonons' Boltzmann equation with three-phonon, four-phonon and isotope scattering, and wave-like tunnelling between branches, on forces from r²SCAN", "program": "The DFT code, phono3py 4.13 and FourPhonon 1.3, with our own scripts for the force constants", "known_error": "In our tests near 300 K, some in PBEsol, crystals that were too anharmonic for this method or had imaginary modes came out at 0.3 to 4 times the measured value."}, "notes": ["Se and S are ordered here on sites with like surroundings, over which a real sample may mix them at random. The conductivity is the ordered model's. Scattering by disorder is left out, so the disordered alloy's may be several times lower, above all where it mixes unlike masses.", "Wavevectors q are in the reciprocal axes of the conventional cell.", "The values leave out spin–orbit coupling.", "The remaining notes are on the crystal's structure and ground state.", "r²SCAN puts Cu's and Ag's filled d levels too high, so such a compound's gap is typically 0.6 to 1.1 eV too narrow, and can close."], "caution": "Some of these results are doubtful; see the notes after them.", "values": {"conductivity_W_per_m_K": null}, "structure": {"cell": {"a": 7.843, "b": 7.825, "c": 6.487, "beta": 126.53}, "sites": [["Cu", "4b", 0, 0.2352, 0], ["Hg", "2a", 0.4923, 0, 0.488], ["Si", "2a", 0.9786, 0, 0.4771], ["Se", "2a", 0.3418, 0, 0.7573], ["S", "2a", 0.8973, 0, 0.7409], ["S", "4b", 0.3579, 0.2832, 0.2236]], "relaxed_in": "r²SCAN", "starting_structure": "a calculated one from the Open Quantum Materials Database"}, "ground_state": {"method": "r²SCAN", "program": "dft", "energy_above_hull_meV_per_atom": 30, "magnetic_order": "none"}, "notes_on_the_results": {"notes": ["The conductivity isn't settled, since in displacements as large as thermal motion's at 600 K the cubic forces are 30.9% of the harmonic ones, and we trust force constants of the lattice at rest only up to 30%. The fitted force constants give no imaginary phonon.", "Its phonons' widths are on average 10.1% of their frequencies, where we trust this perturbation theory only up to 8%. The solution itself came to 0.69 W/(m K), as a mean over directions. That and the figures below may be far off, and count as no values. In our tests, crystals that were too anharmonic mostly came out at 0.4 to 0.9 times their measured conductivities, but CuI at 4 times. The force constants were fitted to the forces in 178 randomly displaced supercells, with Born charges found by perturbation theory with r²SCAN.", "By direction, the solution came to 0.80 W/(m K) along a, 0.78 along b and 0.61 along c, and its principal values are 0.48, 0.78 and 0.80. The lowest lies 3° from the normal to a and b.", "The heat capacity is 2.02 MJ/(m³ K). In displacements as large as classical thermal motion's, the cubic forces are 31% of the harmonic ones. The strongest bonds set that figure, which says little of a loosely held atom. Over all the modes, most of which carry little heat, the phonons' widths are on average 10.1% of their frequencies. Four-phonon collisions make 36% of the scattering of those that carry the heat.", "Half of the heat is carried by phonons below 26 cm⁻¹, and nine tenths below 86, in a spectrum that reaches 509 and whose widest gap runs from 338 to 426. Half is carried by free paths of over 21 nm, in modes that hold 0.23% of the heat capacity. Half is carried by phonons that are faster than 1.9 km/s, and half by those that live longer than 9.6 ps. These medians follow whichever modes still carry the heat, so more scattering can raise them.", "By frequency, in steps of 20 cm⁻¹ from zero, the shares of the heat are 30, 39, 10, 9, 5 and 1%, with 5% above 120. By branch, counted from the lowest at each wavevector, the first 6 carry 26, 30, 16, 7, 6 and 3%, and the other 18 together 12%.", "These are the 8 modes with the largest shares of the heat on this mesh of 1,458 wavevectors, each with its number of equivalent wavevectors, its frequency, speed and lifetime, and their joint share: branch 2 at q = (0, 1/9, 0), ×2, 14 cm⁻¹, 2.8 km/s, 53 ps, 4.4%; branch 1 at q = (1/9, 1/9, 0), ×4, 15 cm⁻¹, 2.2 km/s, 40 ps, 4.4%; branch 2 at q = (1/9, 0, 0), ×2, 13 cm⁻¹, 2.1 km/s, 66 ps, 3.9%; branch 2 at q = (1/9, 0, −1/9), ×2, 12 cm⁻¹, 2.0 km/s, 68 ps, 3.8%; branch 1 at q = (0, 1/9, 0), ×2, 8 cm⁻¹, 1.8 km/s, 120 ps, 3.8%; branch 1 at q = (1/9, 1/9, −1/9), ×4, 15 cm⁻¹, 2.1 km/s, 31 ps, 3.2%; branch 3 at q = (0, 1/9, 0), ×2, 22 cm⁻¹, 4.3 km/s, 15 ps, 3.0%; branch 2 at q = (1/9, 1/9, −1/9), ×4, 20 cm⁻¹, 2.3 km/s, 23 ps, 2.8%. The modes nearest Γ also stand for the longer waves that the mesh misses, so their shares, and those of the lowest frequencies, depend on the mesh. The four-phonon rates are sampled at random, so the lifetime and share of a mode that is scattered mostly that way can be far off.", "It would be 51% higher without four-phonon scattering, the same with one isotope of each element, and the same by relaxation times, which treat every collision as resisting the flow. Tunnelling between modes gives 27% of it, or 0.18 W/(m K), which is left out of the shares of the heat above. Our own correction for the longest sound waves, which phono3py's mesh samples poorly, gives 13% of the conductivity. In grains of 100 nm, whose walls scatter every phonon, it is 0.56 W/(m K), or 81% as much. Of the heat in those grains, tunnelling aside, half is carried below 31 cm⁻¹ and nine tenths below 94, and the lowest three branches carry 63%. With the bulk crystal's tunnelling, the conductivity within such a grain is 0.64 W/(m K) along a, 0.61 along b and 0.51 along c. Tunnelling isn't calculated again for the mean values without four-phonon scattering, with one isotope of each element and in grains, but is held at 0.18 W/(m K).", "By the fitted force constants, the lowest optical mode at Γ is 39 cm⁻¹, moving the atoms mostly along b, with 51% of its kinetic energy on Hg, 29% on Cu and 13% on Se; and the lowest mode of the waves that double the cell, at q = (0, 0, 1/2), is 32 cm⁻¹, moving the atoms mostly along b, with 87% of its kinetic energy on Hg. Under 40 cm⁻¹ the fit can be off by tens of cm⁻¹, and can hide a weak instability.", "At 600 K its phonons are strongly damped. Heat then also shifts their frequencies, which is left out, and can change the value by a third or more.", "A separate calculation of its harmonic spectrum, by frozen waves, found no imaginary mode at its own wavevectors."]}, "run_times": {"this_property": ["Drawing of randomly displaced supercells: 2 s on 4 vCPUs (AMD EPYC).", "r²SCAN single point, 74 runs: from 10 s to 34 s (both of those: 40 atoms, 12 k-points) on 16 vCPUs (AMD EPYC), summing to 21 min.", "r²SCAN single point, 108 runs: from 16 s (24 atoms, 12 k-points) to 41 s (32 atoms, 12 k-points) on 4 vCPUs (AMD EPYC), summing to 52 min.", "r²SCAN DFPT permittivity and Born charges with their ground state (8 atoms, 245 k-points, further k-points of its own for the field's response): 94 s on 16 vCPUs (AMD EPYC).", "phono3py and FourPhonon, phonon Boltzmann transport with three-phonon scattering and randomly sampled four-phonon processes, after a fit of force constants to given forces (8 atoms, 1,458 three-phonon q-points): 4.4 min on 16 vCPUs (AMD EPYC).", "Together these used 11 vCPU-hours."]}}